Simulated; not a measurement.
{"formula": "FeAl2Se3S", "space_group": "P1", "property": "band gap", "method": {"name": "HSE06, without phonons or spin–orbit coupling", "program": "dft", "known_error": "In our tests on 44 magnetic insulators of 3d metals, HSE06 missed the measured gap, mostly an edge of absorption, by 0.7 eV on average, and was usually too wide."}, "notes": ["Whether the gap is direct is judged in the zone of the magnetic cell, which is twice as large as the crystal's primitive cell and folds its bands.", "HSE06 can open a false gap in a magnetic chalcogenide, pnictide or intermetallic compound of V, Cr, Fe, Co or Ni that is really a metal, or make a real gap far too wide: in one of our tests three times the measured one.", "Excitations within a partly filled d shell can absorb light far below this gap.", "The remaining notes are on the crystal's structure and ground state.", "r²SCAN can choose the wrong magnetic order, or give one to a crystal that really has none."], "values": {"band_gap_eV": 2.91, "gap_type": "indirect", "least_direct_gap_eV": 3.09}, "structure": {"cell": {"a": 5.559, "b": 5.622, "c": 6.581, "alpha": 115.2, "beta": 114.11, "gamma": 90.72}, "sites": [["Fe", "1a", 0, 0, 0], ["Al", "1a", 0.5156, 0.5148, 0.0051], ["Al", "1a", 0.7574, 0.269, 0.5118], ["Se", "1a", 0.1368, 0.1341, 0.7443], ["Se", "1a", 0.3894, 0.882, 0.2686], ["Se", "1a", 0.8932, 0.4051, 0.2689], ["S", "1a", 0.6382, 0.6209, 0.7582]], "relaxed_in": "r²SCAN", "starting_structure": "a calculated one from the Open Quantum Materials Database"}, "ground_state": {"method": "r²SCAN", "program": "dft", "energy_above_hull_meV_per_atom": 18, "band_gap_eV": 0.79, "magnetic_order": "antiferromagnetic"}, "run_times": {"this_property": ["HSE06 single point with band energies (14 atoms, 24 k-points, bands at 6 k-points, spin-polarised): 67 s on 16 vCPUs (AMD EPYC)."]}}